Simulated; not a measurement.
{"formula": "AgZrVO5", "space_group": "C2/c", "property": "dielectric response", "method": {"name": "r²SCAN perturbation theory, at 0 K", "program": "dft"}, "notes": ["The indices and the reflectance, at normal incidence, hold well below the gap and above the vibrations, and the polarisability is by Clausius and Mossotti's relation. A single permittivity is a mean over directions, and the single index and the reflectance follow from the mean electronic permittivity. The principal indices are listed lowest first, and the birefringence is their spread.", "Tensors have x along a and y in the plane of a and b, and a Born tensor is that of the atom at its site's listed position, with a row for each direction of the field. An element's sites are numbered in the structure's order.", "The listed frequencies are harmonic, at Γ and transverse, with each degenerate set given once, and a negative one is imaginary. Stability away from Γ wasn't calculated.", "The remaining notes are on the crystal's structure and ground state.", "r²SCAN puts Cu's and Ag's filled d levels too high, so such a compound's gap is typically 0.8 to 1.5 eV too narrow, and can close."], "structure": {"cell": {"a": 7.407, "b": 8.914, "c": 7.714, "beta": 114.99}, "sites": [["Ag", "4e", 0, 0.3217, 0.25], ["Zr", "4a", 0, 0, 0], ["V", "4e", 0, 0.6652, 0.25], ["O", "4e", 0, 0.0725, 0.25], ["O", "8f", 0.0757, 0.2216, 0.6152], ["O", "8f", 0.1931, 0.4466, 0.8966]], "relaxed_in": "r²SCAN", "starting_structure": "a calculated one from the Alexandria database"}, "values": {"static_permittivity": null, "electronic_permittivity": 4.55, "ionic_permittivity": null, "refractive_index": 2.13, "principal_refractive_indices": [2.068, 2.155, 2.177], "birefringence": 0.109, "reflectance_below_the_gap": 0.131, "electronic_polarisability_Å3_per_formula_unit": 14.9, "static_permittivity_tensor": null, "electronic_permittivity_tensor": [[4.35, 0, -0.17], [0, 4.64, 0], [-0.17, 0, 4.66]], "born_charges_e": [{"site": "Ag", "mean": 1.24, "tensor": [[1.07, 0, 0], [0, 1.56, 0], [0.03, 0, 1.09]]}, {"site": "Zr", "mean": 6.64, "tensor": [[6.31, 0.88, -0.82], [0.94, 6.11, 0.38], [0.38, 0.17, 7.5]]}, {"site": "V", "mean": 4.23, "tensor": [[4.0, 0, 0.56], [0, 4.82, 0], [-0.49, 0, 3.88]]}, {"site": "O1", "mean": -2.94, "tensor": [[-2.03, 0, 1.58], [0, -2.16, 0], [1.42, 0, -4.63]]}, {"site": "O2", "mean": -2.25, "tensor": [[-1.66, 1.1, 0.86], [0.88, -2.97, -1.4], [0.81, -1.55, -2.11]]}, {"site": "O3", "mean": -2.34, "tensor": [[-3.01, -1.21, -1.52], [-1.4, -2.19, -1.04], [-1.49, -0.82, -1.81]]}], "infrared_active_frequencies_cm-1": [-20, 42, 78, 79, 128, 131, 151, 174, 200, 204, 240, 261, 270, 321, 349, 369, 379, 388, 426, 433, 761, 768, 773, 881], "permittivity_that_each_adds": null, "other_optical_frequencies_cm-1": [-51, 36, 44, 97, 107, 151, 193, 224, 242, 283, 316, 360, 377, 404, 420, 455, 670, 768, 776, 906, 915], "highest_polar_longitudinal_frequency_cm-1": 918}, "ground_state": {"method": "r²SCAN", "program": "dft", "energy_above_hull_meV_per_atom": 37, "magnetic_order": "none"}, "notes_on_the_results": {"notes": ["The static permittivity is too unsure to count as a result. A vibration at Γ is imaginary, at 51i cm⁻¹, so in r²SCAN the crystal would distort, unless zero-point motion or heat holds it. The ions' response holds only at a minimum. Moving the atoms along the vibration at 51i cm⁻¹ would lower the space group to P-1. From the electrons and the real vibrations alone, the static permittivity would be 16.3 along b, and from 18.4 to 26.3 in the plane of a and c, with a mean of 20.3. That leaves out a polar vibration that came out imaginary or at zero, so a real crystal's value may be far higher for a field along that vibration's dipole.", "The lowest optical vibration's kinetic energy is 70% O, 18% Ag and 12% V, and the highest one's 80% O and 20% V.", "By site, the lowest vibration's kinetic energy is 45% O3, 24% O2, 18% Ag and 12% V.", "The structure's symmetry forbids piezoelectricity."], "on_the_method": {"known_error": "In our tests against measurements, in r²SCAN, electronic permittivities under 5, in transition metals' compounds, were typically 10% off (4 crystals)."}}, "run_times": {"this_property": ["r²SCAN DFPT Γ-point phonons, permittivity and Born charges with their ground state (16 atoms, 84 k-points, further k-points of its own for the field's response): 86 s on 16 vCPUs (Intel Xeon)."]}}